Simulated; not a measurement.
{"material": "amorphous Zr₄₃Ta₃₄Hf₂₃ oxide", "nominal_atomic_percent": {"Hf": 7.26, "O": 68.45, "Ta": 10.73, "Zr": 13.56}, "how_its_cells_were_made": "The learned potential PET-MAD-S 1.6 cooled 6 melts of about 100 atoms (starting temperature 4300 to 4500 K) at 96 to 99 K/ps, with its pressure corrected to DFT's, to 45% of their starting temperature, and then to 300 K in a few ps. VASP, in r²SCAN+rVV10 without spin, then relaxed each glass's atoms and volume at 0 K. Springs kept the hot anions from pairing. So fast a quench leaves more disorder than a real glass has, and the composition may really crystallise or unmix.", "cell": "Number 4 of 6. One cell's values scatter about the glass's.", "atoms_in_the_cell": {"Hf": 7, "O": 67, "Ta": 10, "Zr": 14}, "structure": {"method": "A learned potential's quench, last relaxed in r²SCAN+rVV10 by our DFT code.", "cubic_cell_side_angstrom": 10.768, "positions_angstrom": {"Hf": [[6.12, 8.63, 1.43], [1.16, 8.31, 4.61], [4.97, 3.92, 7.51], [9.14, 2.7, 2.13], [1.09, 10.23, 9.23], [1.12, 2.23, 4.17], [6.51, 1.11, 7.2]], "O": [[0.81, 3.98, 10.21], [1.71, 8.74, 6.73], [5.05, 0.78, 2.86], [4.12, 7.74, 7.0], [3.65, 0.24, 5.32], [9.03, 7.28, 3.58], [7.36, 5.11, 9.37], [6.11, 3.33, 5.56], [6.27, 0.77, 5.12], [0.24, 8.34, 9.15], [4.57, 1.91, 6.95], [1.22, 10.52, 3.53], [0.07, 0.52, 0.0], [7.86, 9.76, 6.9], [10.32, 8.96, 5.62], [0.94, 1.06, 5.9], [7.12, 0.34, 9.07], [2.92, 5.98, 2.11], [1.37, 8.18, 2.55], [8.53, 2.11, 0.09], [8.93, 7.12, 6.52], [5.55, 2.02, 0.4], [2.45, 6.83, 10.36], [6.39, 7.8, 5.5], [5.69, 8.62, 10.05], [4.06, 9.09, 1.92], [2.93, 1.75, 3.3], [2.74, 10.61, 7.99], [9.0, 4.44, 3.52], [4.8, 7.01, 1.01], [3.15, 3.47, 8.34], [4.49, 5.44, 8.98], [5.63, 4.73, 0.59], [3.69, 5.12, 6.25], [1.08, 4.21, 4.25], [4.65, 3.54, 2.87], [8.41, 9.07, 9.62], [1.49, 5.9, 7.77], [5.29, 10.05, 7.43], [9.65, 6.24, 8.74], [6.22, 5.47, 6.81], [6.42, 2.87, 8.46], [6.92, 7.31, 8.31], [2.7, 0.92, 0.99], [9.14, 0.59, 2.05], [7.54, 7.19, 0.73], [7.43, 2.34, 3.18], [0.95, 6.53, 5.42], [10.36, 10.71, 8.05], [2.82, 2.91, 5.47], [3.01, 3.39, 0.51], [6.62, 5.92, 2.8], [1.76, 9.29, 0.32], [8.66, 10.4, 4.48], [3.16, 8.74, 4.66], [6.93, 10.42, 1.1], [8.37, 1.72, 6.56], [0.45, 2.42, 1.95], [6.79, 9.01, 3.27], [8.22, 4.27, 1.15], [1.58, 1.58, 9.21], [9.67, 9.08, 0.99], [9.83, 2.11, 4.32], [0.9, 3.49, 6.95], [8.7, 4.42, 6.54], [4.51, 6.25, 4.05], [9.99, 6.28, 1.17]], "Ta": [[4.82, 5.41, 2.33], [4.11, 2.13, 1.52], [5.04, 6.61, 5.81], [8.52, 5.9, 2.36], [1.77, 4.73, 5.93], [3.52, 9.51, 6.6], [2.78, 7.67, 1.23], [8.12, 5.78, 7.64], [1.35, 2.36, 0.18], [6.82, 9.24, 8.49]], "Zr": [[8.21, 8.49, 4.98], [2.36, 1.87, 7.27], [9.81, 0.3, 6.17], [9.5, 7.48, 10.47], [0.12, 7.42, 7.35], [3.3, 10.4, 3.33], [8.16, 3.17, 5.06], [5.87, 6.45, 10.0], [7.25, 0.28, 3.19], [2.35, 5.07, 9.37], [4.71, 2.08, 4.71], [6.97, 3.36, 10.47], [0.41, 10.09, 1.68], [8.58, 0.07, 10.76]]}}, "density": {"method": "The volume that VASP's r²SCAN+rVV10 gave after the learned potential's quench.", "known_error": "It was 4% from the measured density (root mean square) in 45 oxide glasses and dense films.", "g_per_cm3": 7.19}, "thermal_conductivity": {"method": "Calculated by the harmonic theory of Allen and Feldman, in r²SCAN+rVV10 without spin, by our plane-wave PAW DFT code. That relaxed the cell's atoms again at its volume, to 0.003 eV/Å, and found its force constants by perturbation theory, at 500 eV and Γ. They were interpolated to 4×4×4 wavevectors, with the long-ranged forces of the Born charges. A mode's diffusivity sums its couplings to the others by the heat flux, and we gave that sum's delta function a Gaussian's standard deviation of 1.2 meV, which is four spacings of the lower half of the modes. The modes have Bose–Einstein statistics, and the structure is frozen at every temperature. Anharmonicity, the long free paths of sound waves, any electrons' heat and a film's interfaces are left out.", "known_error": "It usually reads low, and it failed its check on films. For about 55 bulk oxide glasses at room temperature, it gave a median 0.8 of the measured value, and 0.65 to 1.1 for eight in ten. About a quarter of those were measured as diffusivities, which we multiplied by our own heat capacities. For 19 oxide and nitride films the median was 0.8 too, but that range was 0.5 to 1.6, and it predicted the changes between one laboratory's films no better than assuming none. In–Zn and In–Ga–Zn oxides read 0.45 to 0.75, and no oxide of Hf or Zr could be checked. Other temperatures are nearly unchecked, and the cold values can be much lower still, as Si₃N₄'s was at 100 K.", "at_300_k_w_per_m_k": 0.844, "along_x_y_and_z_at_300_k_w_per_m_k": [0.772, 0.902, 0.858], "by_temperature_w_per_m_k": {"100 K": 0.399, "150 K": 0.563, "200 K": 0.688, "250 K": 0.779, "300 K": 0.844, "400 K": 0.926, "500 K": 0.973, "600 K": 1.0}}, "dielectric_response": {"method": "Perturbation theory in r²SCAN+rVV10 by our DFT code, on a shifted 2×2×2 mesh, with the ions' part from the harmonic modes at Γ. One soft mode can dominate that part in a cell.", "known_error": "These weren't themselves checked against measurements. In 356 oxide cells both constants were a median 2% above those of a method in VASP, whose static constant erred by about 25% against measured oxides. That one was 1.6 to 1.8 times too high for five of nine films with much La or Zr, and only 0.4 to 0.6 of the four highest measured constants, those of Nb₂O₅, SrTa₂O₆, LaLuO₃ and a bismuth borate.", "electronic_dielectric_constant": 4.53, "static_dielectric_constant": 22.0, "mean_born_charges_e": {"Hf": 5.03, "O": -2.53, "Ta": 6.06, "Zr": 5.27}}, "run_times": ["r²SCAN+rVV10 relaxation, perturbation theory with a field and Allen–Feldman sums in our DFT code (98 atoms): 595 s on 16 vCPUs (AMD EPYC)."]}